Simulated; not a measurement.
{"series": "Films of TiRuP (space group P-62m) with diffuse faces", "what_changes": "the face and the current's direction", "about": "These values are gathered from the members' own records, and the series may have further members that aren't given here. A pair of members is compared in the methods that have both. The methods disagree on it if two put it in opposite orders, each by more than any stated margin, and it's otherwise too close to tell if one is within that margin. Signs are counted likewise. A percentage is null where the mean size is within the margin. Agreement between methods doesn't show that they're right.", "quantities": [{"quantity": "the resistivity at 10 nm and 295 K, in µΩ cm", "methods_and_checks": ["Plane-wave PAW DFT, on perfect crystals, each at its functional's own 0 K lattice. Each film or square line is a flawless single crystal at 295 K, with the bulk's bands, and with walls that are assumed to scatter every electron diffusely. Grain boundaries, liners, surface states and confinement are left out, so the narrowest widths only show that model's limit. It's solved in the relaxation-time approximation, in which each state takes the transport time of the nearest patch of the Fermi surface in the bulk's full Boltzmann solution for scattering by phonons. A mean is over 192 evenly spread orientations, as for long grains in series. This model passed its lab check on elemental metals' films. With diffuse faces the main method differed from 16 measured rises in resistivity of thin single-crystal films, of 6 elemental metals and nearly all from one laboratory, by 39% on average (12 too low), where our limit for passing is 50%, and gave about half of the one magnet's. It differed from 12 less certain values by a factor of 1.5 on average. An earlier study of this model missed a stricter limit on more films. Lines are unchecked. No compound has a firm check. The indices count a conventional cell whose a, b and c are 6.22, 6.22 and 3.66 Å. In PBEsol and RPBE the program warned that its phonons hadn't converged with their meshes. Its lattice has imaginary harmonic phonons at 295 K in r²SCAN, PBEsol and r²SCAN with spin–orbit coupling, of up to 3.9i meV. Whether the real crystal keeps this structure wasn't calculated. By 295 K its mean free path is as short as 0.36 nm, or a few atomic spacings, where the Boltzmann equation is unreliable."], "members": [{"member": "(0001), with the current along [11-20]", "RPBE": 818.0}, {"member": "(0001), with the current at right angles to [11-20]", "RPBE": 818.0}, {"member": "(10-10), with the current along [0001]", "RPBE": 200.0}, {"member": "(10-10), with the current at right angles to [0001]", "RPBE": 812.0}, {"member": "(11-20), with the current along [0001]", "RPBE": 200.0}, {"member": "(11-20), with the current at right angles to [0001]", "RPBE": 812.0}, {"member": "(10-11), with the current along [-12-10]", "RPBE": 816.0}, {"member": "(10-11), with the current at right angles to [-12-10]", "RPBE": 624.0}]}]}